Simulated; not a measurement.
{"series": "Core levels after adsorption of SiF2 on hydroxylated SiO₂", "what_changes": "its form and face", "about": "These values are gathered from the members' own records, and the series may have further members that aren't given here. A pair of members is compared in the methods that have both. The methods disagree on it if two put it in opposite orders, each by more than any stated margin, and it's otherwise too close to tell if one is within that margin. Signs are counted likewise. A percentage is null where the mean size is within the margin. Agreement between methods doesn't show that they're right.", "quantities": [{"quantity": "Si 2p3/2 binding energy from the clean face's vacuum level, in eV", "methods_and_checks": ["Plane-wave PAW DFT in VASP 6.6.1, as the difference of total energies with and without a core hole, corrected on a surface for the hole's periodic images. Each functional takes the same structure, which r²SCAN+rVV10 in our DFT code relaxed, mostly from a learned potential's proposal. Each element's binding energies are tied to one measured line, so the functionals' agreement on their size shows little, and it's their changes between members that test them. The runs have a frozen core, and on our test molecules r²SCAN's 2p shifts of Al, Si, P and S were on average 6 to 7% larger than all-electron PySCF's, by up to 0.6 eV, and some metals' were off by as large a share or more. A small shift whose initial- and final-state parts nearly cancel can be off by a larger one. A member with unlike atoms of an element gives the sort that its note names. Unless the quantity names an element, that atom can be of another element from one member to the next, as the one that binds comes first. Outside metals each face has its own zero, its vacuum level, so a change of binding energy between faces includes that of their potentials, and spectra wouldn't show it as it stands. Members can differ in their site and coverage, and their own records have the known errors."], "members": [{"member": "α-quartz SiO₂(0001) with 9.7 geminal silanols per nm²", "note": "2p3/2 of Si in SiF2, bonded to 2 F, and to O of the surface; its sort is unchecked against measurements", "r²SCAN": 108.02, "HSE06": 108.18, "PBEsol": 107.96}, {"member": "α-cristobalite SiO₂(101) with 4.9 single silanols per nm²", "note": "2p3/2 of Si in SiF2, bonded to 2 F, and to O of the surface; its sort is unchecked against measurements", "r²SCAN": 108.44, "HSE06": 108.61, "PBEsol": 108.38}, {"member": "amorphous SiO₂ with 4.1 OH per nm²", "note": "2p3/2 of Si in SiF2, bonded to 2 F, and to O of the surface; its sort is unchecked against measurements", "r²SCAN": 107.96, "HSE06": 108.12, "PBEsol": 107.91}], "agreement": {"margin": 0.1, "all methods": {"on_each_member's_sign": {"agree": 3, "disagree": 0}, "on_each_pair's_order": {"agree": 2, "disagree": 0, "too_close_to_tell": 1}}, "HSE06 against r²SCAN": {"on_each_member's_sign": {"agree": 3, "disagree": 0}, "on_each_pair's_order": {"agree": 2, "disagree": 0, "too_close_to_tell": 1}, "mean_difference": 0.163, "mean_absolute_difference_as_percent_of_the_mean_size": 0.2, "mean_absolute_difference_in_changes_between_members_as_percent_of_their_mean_size": 2.1}, "PBEsol against r²SCAN": {"on_each_member's_sign": {"agree": 3, "disagree": 0}, "on_each_pair's_order": {"agree": 2, "disagree": 0, "too_close_to_tell": 1}, "mean_difference": -0.0567, "mean_absolute_difference_as_percent_of_the_mean_size": 0.1, "mean_absolute_difference_in_changes_between_members_as_percent_of_their_mean_size": 2.1}}}, {"quantity": "shift from free SiF2's Si bonded to 2 F, in eV", "methods_and_checks": ["Plane-wave PAW DFT in VASP 6.6.1, as the difference of total energies with and without a core hole, corrected on a surface for the hole's periodic images. Each functional takes the same structure, which r²SCAN+rVV10 in our DFT code relaxed, mostly from a learned potential's proposal. Each element's binding energies are tied to one measured line, so the functionals' agreement on their size shows little, and it's their changes between members that test them. The runs have a frozen core, and on our test molecules r²SCAN's 2p shifts of Al, Si, P and S were on average 6 to 7% larger than all-electron PySCF's, by up to 0.6 eV, and some metals' were off by as large a share or more. A small shift whose initial- and final-state parts nearly cancel can be off by a larger one. A member with unlike atoms of an element gives the sort that its note names. Unless the quantity names an element, that atom can be of another element from one member to the next, as the one that binds comes first. Outside metals each face has its own zero, its vacuum level, so a change of binding energy between faces includes that of their potentials, and spectra wouldn't show it as it stands. Members can differ in their site and coverage, and their own records have the known errors."], "members": [{"member": "α-quartz SiO₂(0001) with 9.7 geminal silanols per nm²", "note": "2p3/2 of Si in SiF2, bonded to 2 F, and to O of the surface; counted from free SiF2's Si bonded to 2 F; its sort is unchecked against measurements", "r²SCAN": -2.19, "HSE06": -2.18, "PBEsol": -2.23}, {"member": "α-cristobalite SiO₂(101) with 4.9 single silanols per nm²", "note": "2p3/2 of Si in SiF2, bonded to 2 F, and to O of the surface; counted from free SiF2's Si bonded to 2 F; its sort is unchecked against measurements", "r²SCAN": -1.76, "HSE06": -1.74, "PBEsol": -1.8}, {"member": "amorphous SiO₂ with 4.1 OH per nm²", "note": "2p3/2 of Si in SiF2, bonded to 2 F, and to O of the surface; counted from free SiF2's Si bonded to 2 F; its sort is unchecked against measurements", "r²SCAN": -2.24, "HSE06": -2.23, "PBEsol": -2.28}], "agreement": {"margin": 0.1, "all methods": {"on_each_member's_sign": {"agree": 3, "disagree": 0}, "on_each_pair's_order": {"agree": 2, "disagree": 0, "too_close_to_tell": 1}}, "HSE06 against r²SCAN": {"on_each_member's_sign": {"agree": 3, "disagree": 0}, "on_each_pair's_order": {"agree": 2, "disagree": 0, "too_close_to_tell": 1}, "mean_difference": 0.0133, "mean_absolute_difference_as_percent_of_the_mean_size": 0.6, "mean_absolute_difference_in_changes_between_members_as_percent_of_their_mean_size": 2.1}, "PBEsol against r²SCAN": {"on_each_member's_sign": {"agree": 3, "disagree": 0}, "on_each_pair's_order": {"agree": 2, "disagree": 0, "too_close_to_tell": 1}, "mean_difference": -0.04, "mean_absolute_difference_as_percent_of_the_mean_size": 1.9, "mean_absolute_difference_in_changes_between_members_as_percent_of_their_mean_size": 0.0}}}, {"quantity": "F 1s binding energy from the clean face's vacuum level, in eV", "methods_and_checks": ["Plane-wave PAW DFT in VASP 6.6.1, as the difference of total energies with and without a core hole, corrected on a surface for the hole's periodic images. Each functional takes the same structure, which r²SCAN+rVV10 in our DFT code relaxed, mostly from a learned potential's proposal. Each element's binding energies are tied to one measured line, so the functionals' agreement on their size shows little, and it's their changes between members that test them. The runs have a frozen core, and on our test molecules r²SCAN's 2p shifts of Al, Si, P and S were on average 6 to 7% larger than all-electron PySCF's, by up to 0.6 eV, and some metals' were off by as large a share or more. A small shift whose initial- and final-state parts nearly cancel can be off by a larger one. A member with unlike atoms of an element gives the sort that its note names. Unless the quantity names an element, that atom can be of another element from one member to the next, as the one that binds comes first. Outside metals each face has its own zero, its vacuum level, so a change of binding energy between faces includes that of their potentials, and spectra wouldn't show it as it stands. Members can differ in their site and coverage, and their own records have the known errors."], "members": [{"member": "α-quartz SiO₂(0001) with 9.7 geminal silanols per nm²", "note": "1s of F in SiF2, bonded to Si; its sort is unchecked against measurements", "r²SCAN": 691.29, "HSE06": 691.19, "PBEsol": 691.23}, {"member": "α-cristobalite SiO₂(101) with 4.9 single silanols per nm²", "note": "1s of F in SiF2, bonded to Si; its sort is unchecked against measurements", "r²SCAN": 691.76, "HSE06": 691.66, "PBEsol": 691.71}, {"member": "amorphous SiO₂ with 4.1 OH per nm²", "note": "1s of F in SiF2, bonded to Si; the mean of 1 at 691.24 and 1 at 691.42 in r²SCAN; its sort is unchecked against measurements", "r²SCAN": 691.33, "HSE06": 691.24, "PBEsol": 691.28}], "agreement": {"margin": 0.1, "all methods": {"on_each_member's_sign": {"agree": 3, "disagree": 0}, "on_each_pair's_order": {"agree": 2, "disagree": 0, "too_close_to_tell": 1}}, "HSE06 against r²SCAN": {"on_each_member's_sign": {"agree": 3, "disagree": 0}, "on_each_pair's_order": {"agree": 2, "disagree": 0, "too_close_to_tell": 1}, "mean_difference": -0.0967, "mean_absolute_difference_as_percent_of_the_mean_size": 0.0, "mean_absolute_difference_in_changes_between_members_as_percent_of_their_mean_size": 2.1}, "PBEsol against r²SCAN": {"on_each_member's_sign": {"agree": 3, "disagree": 0}, "on_each_pair's_order": {"agree": 2, "disagree": 0, "too_close_to_tell": 1}, "mean_difference": -0.0533, "mean_absolute_difference_as_percent_of_the_mean_size": 0.0, "mean_absolute_difference_in_changes_between_members_as_percent_of_their_mean_size": 2.1}}}, {"quantity": "shift from free SiF2's F bonded to Si, in eV", "methods_and_checks": ["Plane-wave PAW DFT in VASP 6.6.1, as the difference of total energies with and without a core hole, corrected on a surface for the hole's periodic images. Each functional takes the same structure, which r²SCAN+rVV10 in our DFT code relaxed, mostly from a learned potential's proposal. Each element's binding energies are tied to one measured line, so the functionals' agreement on their size shows little, and it's their changes between members that test them. The runs have a frozen core, and on our test molecules r²SCAN's 2p shifts of Al, Si, P and S were on average 6 to 7% larger than all-electron PySCF's, by up to 0.6 eV, and some metals' were off by as large a share or more. A small shift whose initial- and final-state parts nearly cancel can be off by a larger one. A member with unlike atoms of an element gives the sort that its note names. Unless the quantity names an element, that atom can be of another element from one member to the next, as the one that binds comes first. Outside metals each face has its own zero, its vacuum level, so a change of binding energy between faces includes that of their potentials, and spectra wouldn't show it as it stands. Members can differ in their site and coverage, and their own records have the known errors."], "members": [{"member": "α-quartz SiO₂(0001) with 9.7 geminal silanols per nm²", "note": "1s of F in SiF2, bonded to Si; counted from free SiF2's F bonded to Si; its sort is unchecked against measurements", "r²SCAN": -1.93, "HSE06": -1.92, "PBEsol": -1.98}, {"member": "α-cristobalite SiO₂(101) with 4.9 single silanols per nm²", "note": "1s of F in SiF2, bonded to Si; counted from free SiF2's F bonded to Si; its sort is unchecked against measurements", "r²SCAN": -1.46, "HSE06": -1.45, "PBEsol": -1.5}, {"member": "amorphous SiO₂ with 4.1 OH per nm²", "note": "1s of F in SiF2, bonded to Si; the mean of 1 at -1.97 and 1 at -1.80 in r²SCAN; counted from free SiF2's F bonded to Si; its sort is unchecked against measurements", "r²SCAN": -1.88, "HSE06": -1.87, "PBEsol": -1.93}], "agreement": {"margin": 0.1, "all methods": {"on_each_member's_sign": {"agree": 3, "disagree": 0}, "on_each_pair's_order": {"agree": 2, "disagree": 0, "too_close_to_tell": 1}}, "HSE06 against r²SCAN": {"on_each_member's_sign": {"agree": 3, "disagree": 0}, "on_each_pair's_order": {"agree": 2, "disagree": 0, "too_close_to_tell": 1}, "mean_difference": 0.01, "mean_absolute_difference_as_percent_of_the_mean_size": 0.6, "mean_absolute_difference_in_changes_between_members_as_percent_of_their_mean_size": 0.0}, "PBEsol against r²SCAN": {"on_each_member's_sign": {"agree": 3, "disagree": 0}, "on_each_pair's_order": {"agree": 2, "disagree": 0, "too_close_to_tell": 1}, "mean_difference": -0.0467, "mean_absolute_difference_as_percent_of_the_mean_size": 2.7, "mean_absolute_difference_in_changes_between_members_as_percent_of_their_mean_size": 2.1}}}, {"quantity": "shift from the substrate's own line, of a surface atom that the species has changed, in eV", "methods_and_checks": ["Plane-wave PAW DFT in VASP 6.6.1, as the difference of total energies with and without a core hole, corrected on a surface for the hole's periodic images. Each functional takes the same structure, which r²SCAN+rVV10 in our DFT code relaxed, mostly from a learned potential's proposal. Each element's binding energies are tied to one measured line, so the functionals' agreement on their size shows little, and it's their changes between members that test them. The runs have a frozen core, and on our test molecules r²SCAN's 2p shifts of Al, Si, P and S were on average 6 to 7% larger than all-electron PySCF's, by up to 0.6 eV, and some metals' were off by as large a share or more. A small shift whose initial- and final-state parts nearly cancel can be off by a larger one. A member with unlike atoms of an element gives the sort that its note names. Unless the quantity names an element, that atom can be of another element from one member to the next, as the one that binds comes first. Outside metals each face has its own zero, its vacuum level, so a change of binding energy between faces includes that of their potentials, and spectra wouldn't show it as it stands. Members can differ in their site and coverage, and their own records have the known errors."], "members": [{"member": "α-quartz SiO₂(0001) with 9.7 geminal silanols per nm²", "note": "1s of surface O bonded to H and Si, and to Si of the species; its sort is unchecked against measurements", "r²SCAN": 0.84, "HSE06": 0.83, "PBEsol": 0.78}, {"member": "α-cristobalite SiO₂(101) with 4.9 single silanols per nm²", "note": "1s of surface O bonded to H and Si, and to Si of the species; its sort is unchecked against measurements", "r²SCAN": 1.57, "HSE06": 1.56, "PBEsol": 1.5}, {"member": "amorphous SiO₂ with 4.1 OH per nm²", "note": "1s of surface O bonded to H and Si, and to Si of the species; its sort is unchecked against measurements", "r²SCAN": 0.66, "HSE06": 0.68, "PBEsol": 0.65}], "agreement": {"margin": 0.1, "all methods": {"on_each_member's_sign": {"agree": 3, "disagree": 0}, "on_each_pair's_order": {"agree": 3, "disagree": 0}}, "HSE06 against r²SCAN": {"on_each_member's_sign": {"agree": 3, "disagree": 0}, "on_each_pair's_order": {"agree": 3, "disagree": 0}, "mean_difference": 0.0, "mean_absolute_difference_as_percent_of_the_mean_size": 1.3, "mean_absolute_difference_in_changes_between_members_as_percent_of_their_mean_size": 3.3}, "PBEsol against r²SCAN": {"on_each_member's_sign": {"agree": 3, "disagree": 0}, "on_each_pair's_order": {"agree": 3, "disagree": 0}, "mean_difference": -0.0467, "mean_absolute_difference_as_percent_of_the_mean_size": 4.6, "mean_absolute_difference_in_changes_between_members_as_percent_of_their_mean_size": 6.6}}}]}